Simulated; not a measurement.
{"property": "formation energy and charge levels of a defect in a 2D semiconductor or insulator", "host": "monolayer ZrSe₂ (1T)", "formula": "ZrSe2", "defect": "O on a site of Se beside a vacancy on a site of Se in the same plane of atoms", "symbol": "O_Se–v_Se", "series": ["Atoms on a site of Se, beside a vacancy on a site of Se in the same plane of atoms, in monolayer ZrSe₂, with what is put in changing", "Monolayers with O on the site of an anion beside a vacancy on the site of an anion in the same plane of atoms, with the host changing"], "method": "Plane-wave PAW DFT in our DFT code, on a free-standing monolayer that repeats only in its plane, with no symmetry and no vibrations. r²SCAN+rVV10 made 61 rough relaxations in a cell of 36 sites at one k-point, from different sites, remade bonds, random moves and net spins, and from the lowest neutral shapes among 120 relaxations in a learned potential. The search had no starts from the learned potential PET-MAD. In 3,051 other cases its starts gave a neutral form over 0.1 eV (4% of a typical gap) below the other first starts' in 1.0%, and such a form of another defect in 2.4%. That test covered only neutral states. r²SCAN+rVV10 relaxed the lowest few at each charge in the main cell of 108 sites at Γ, and HSE06, which has no dispersion here, relaxed the lowest few of those, and each charge's shape at the next. r²SCAN+rVV10 also tried HSE06's lowest. rev-vdW-DF2 relaxed only r²SCAN+rVV10's lowest, or failing that HSE06's. Each of these three functionals has its own lattice, which is held. Forces were brought under 0.025 eV/Å. The charges from −2 to +2 were tried. The screened hybrid is a single point on HSE06's structure. It is r²SCAN with a share of exact exchange that follows the sheet's calculated screening, from 7% at short range to 100% at long range. Spin–orbit coupling is only in the values that name it, which are single points with any moment along the normal. Each listed charge's lowest state in the main cell was tested by our DFT code's search for lower electronic states. A charged cell is corrected to a lone defect by our own form of the dielectric-slab correction (after Komsa and others, Phys. Rev. X 4, 031044), with r²SCAN+rVV10's static polarisabilities and the far atoms' potentials.", "lab_check_and_known_error": "This kind missed its lab check for levels, sites and ionisation energies, and passed it for the type of doping. The levels were measured by tunnelling in Mo and W dichalcogenides on substrates, while these sheets are free, and are themselves uncertain by 0.1 to 0.35 eV. With spin–orbit shifts added, HSE06's one-electron levels missed 21 measured depths by 0.30 eV on average (14% of the gap, against a mark of 10%), mostly by being shallower, and ordered 87% of clearly different pairs rightly. Its charge transition levels missed 12 by 0.29 eV (15%), the screened hybrid's by 0.27 (14%), and both ordered only 55% rightly. HSE06 had the measured type of doping in 24 of 26 cases, and the site, shape or spin in 10 of 14, some of them measured on thicker crystals, and two hosts' ionisation energies missed by 3% on average. Before doubtful measurements were set aside those were 25 of 29, 10 of 15 and, for three hosts, 6%. No formation energy was checked against a measurement. In r²SCAN+rVV10, and mostly in Mo and W dichalcogenides, a cell about twice as large moved formation energies and levels by 0.02 eV on average (under 1% of the mean energy or gap), though a shallow carrier's can move by 0.2. In that functional VASP repeated 49 formation energies to 0.02 eV on average (0.7% of their mean size), and 99 levels to under 0.01 eV (0.3% of the gap). In 59 cases from across this kind, a search with three times the starts found an HSE06 state that was over 0.1 eV lower (4% of a typical gap) at 10 of 195 charges, by up to 0.85 eV, though at none in a Mo or W dichalcogenide.", "definitions": "A defect counts as named while its guests stay near their sites and no other atom leaves its own by most of a bond. Other defects of the same atoms, such as swaps, weren't searched in full. Charge transition levels are thermodynamic, between the lowest shapes and spins found at each charge, and include the weakly screened energy of charging a sheet in vacuum. Of the band gaps, only the screened hybrid's and G₀W₀'s have that energy too, so a level just beyond another method's edge (a negative depth) can be inside a free sheet's gap. The screened hybrid's depths can be a few tenths of an eV too large, as its gap is mostly wider than G₀W₀'s and lacks spin–orbit coupling. A substrate or a dielectric would narrow the gap, and make donors and acceptors shallower. A carrier spreads over the cell if its mean weight on the outer half of the atoms is over 60% of that on all. A charge that is only such a carrier isn't counted, and a method that doesn't hold a charge has no value for its levels. A defect that is positive at mid-gap acts as a donor, and one that is negative as an acceptor, while a neutral one may still be a deep trap. There two charges are given where a level lies within 0.1 eV, and a neutral defect's spread carrier counts as given up. The screening length is 2π times the in-plane polarisability. One-electron levels are Kohn–Sham eigenvalues above that method's valence band, aligned by the far atoms with no charge correction. They're among the ten bands on either side of the last filled one, less those that spread over the cell. Without spin or spin–orbit coupling each holds two electrons. HSE06's solid reservoirs have r²SCAN+rVV10's cells, which are scaled to its own minimum unless they hold layers, chains or molecules. In a limit that is rich in one of the host's elements, the monolayer sets the other's, and no further compound is considered. A method in which the monolayer is unstable against its elements has no such limits. Heights count from the bent sheet, and nearest atoms are in Å from the defect's middle, with z along the normal. Moments are Hirshfeld's. A small v is a vacancy.", "notes": ["O_Se–v_Se(0) has another spin within 0.05 eV in HSE06, so its spin is undecided.", "At the charge -1, r²SCAN+rVV10 didn't hold a further electron at the defect.", "At the charge -2, r²SCAN+rVV10 didn't hold a further electron at the defect."], "host_values": {"lattice_constants_Å": {"HSE06": [3.792], "r²SCAN+rVV10": [3.793], "rev-vdW-DF2": [3.777]}, "bonds_in_HSE06_Å": {"Zr–Se": [2.69]}, "band_gap_eV": {"HSE06": 1.21, "screened hybrid": 1.82, "r²SCAN+rVV10": 0.84, "rev-vdW-DF2": 0.46, "r²SCAN+rVV10 with spin–orbit coupling": 0.69, "G₀W₀ from r²SCAN, on HSE06's structure": 1.74}, "valence_band_from_the_vacuum_eV": {"HSE06": -6.18, "screened hybrid": -6.5, "r²SCAN+rVV10": -5.99, "rev-vdW-DF2": -5.76, "r²SCAN+rVV10 with spin–orbit coupling": -5.83}, "static_screening_length_in_r²SCAN+rVV10_Å": 169.1, "carriers_trapped_by_the_perfect_sheet": {"about": "In the same cells and methods, the sheet with no defect was searched for a pair of holes or of electrons that traps itself, from joined atoms and broken bonds, and in HSE06 for a single carrier, from a few distortions. A positive depth means that they are lower trapped than in the band, and a negative one that the state is metastable. No barrier to trapping was calculated, and none of this was checked against a measurement.", "states": [{"carriers": "two holes", "structure_in_HSE06": "Of the host's atoms, these have drawn together: Se–Se from 3.79 to 2.39 Å. Of the host's atoms, these have drawn apart: Se–Zr from 2.69 to 3.69 Å (×2). The sheet bends by 0.3 Å across the cell.", "transition": "(+2/0)", "above_the_valence_band_eV": {"HSE06": -0.48, "screened hybrid": -0.25, "r²SCAN+rVV10": -0.73}}]}, "formation_energy_eV_per_formula_unit": {"HSE06": -4.71, "r²SCAN+rVV10": -4.49, "rev-vdW-DF2": -3.9}}, "formation_energy_when_neutral_eV": {"caution": "Some of these results are doubtful; see the notes after them.", "from O₂ gas and solid Se (P3_121)": {"HSE06": 0.45, "r²SCAN+rVV10": 0.09, "rev-vdW-DF2": -0.63}, "on the two limits": "They are lower bounds, since a guest's own compounds with the host's elements may form first, which can raise them by several eV.", "Zr-rich, with O from O₂ gas": {"HSE06": -4.26, "r²SCAN+rVV10": -4.4, "rev-vdW-DF2": -4.53}, "Se-rich, with O from O₂ gas": {"HSE06": 0.45, "r²SCAN+rVV10": 0.09, "rev-vdW-DF2": -0.63}, "notes_on_the_results": {"caution": ["A carrier spreads over the cell, so this value depends on the cell's size. In r²SCAN+rVV10 it moves by +0.29 eV from Γ to the zone's boundary."]}}, "energy_to_part_it_into_its_two_neutral_defects_eV": {"HSE06": -0.06, "r²SCAN+rVV10": -0.04, "rev-vdW-DF2": -0.06}, "charge_with_the_Fermi_level_at_mid_gap": {"HSE06": "+2", "screened hybrid": "+2", "r²SCAN+rVV10": "+2 or +1", "rev-vdW-DF2": "+1"}, "charges_stable_within_the_gap": {"HSE06": [2, 1, 0], "screened hybrid": [2, 1, 0]}, "charge_transition_levels": [{"transition": "(+2/+1)", "caution": "Some of these results are doubtful; see the notes after them.", "from_the_vacuum_eV": {"HSE06": -5.38, "screened hybrid": -5.41, "r²SCAN+rVV10": -5.53, "rev-vdW-DF2": -5.68, "r²SCAN+rVV10 with spin–orbit coupling": -5.52}, "above_the_valence_band_eV": {"HSE06": 0.79, "screened hybrid": 1.09, "r²SCAN+rVV10": 0.46, "rev-vdW-DF2": 0.08, "r²SCAN+rVV10 with spin–orbit coupling": 0.31}, "below_the_conduction_band_eV": {"HSE06": 0.41, "screened hybrid": 0.73, "r²SCAN+rVV10": 0.38, "rev-vdW-DF2": 0.38, "r²SCAN+rVV10 with spin–orbit coupling": 0.38}, "notes_on_the_results": {"caution": ["A carrier spreads over the cell, so this is a shallow, band-like level whose depth is mostly set by the cell's size, above all in the screened hybrid. In r²SCAN+rVV10 it moves by +0.08 eV from Γ to the zone's boundary."]}}, {"transition": "(+1/0)", "caution": "Some of these results are doubtful; see the notes after them.", "from_the_vacuum_eV": {"HSE06": -5.14, "screened hybrid": -5.17, "r²SCAN+rVV10": -5.28, "rev-vdW-DF2": -5.43, "r²SCAN+rVV10 with spin–orbit coupling": -5.28}, "above_the_valence_band_eV": {"HSE06": 1.04, "screened hybrid": 1.33, "r²SCAN+rVV10": 0.71, "rev-vdW-DF2": 0.33, "r²SCAN+rVV10 with spin–orbit coupling": 0.56}, "below_the_conduction_band_eV": {"HSE06": 0.17, "screened hybrid": 0.49, "r²SCAN+rVV10": 0.13, "rev-vdW-DF2": 0.12, "r²SCAN+rVV10 with spin–orbit coupling": 0.13}, "notes_on_the_results": {"caution": ["A carrier spreads over the cell, so this is a shallow, band-like level whose depth is mostly set by the cell's size, above all in the screened hybrid. In r²SCAN+rVV10 it moves by +0.02 eV from Γ to the zone's boundary."]}}], "agreement_of_the_methods": "HSE06, r²SCAN+rVV10 and rev-vdW-DF2 disagree on the sign of the formation energy from the elements, and span 1.08 eV, or 171% of the largest. HSE06, screened hybrid, r²SCAN+rVV10 and rev-vdW-DF2 disagree on its charge at mid-gap, though a level lies close to there. From the vacuum, the 4 functionals' (+2/+1) levels span 0.30 eV, or 25% of HSE06's gap. From the vacuum, the 4 functionals' (+1/0) levels span 0.29 eV, or 24% of HSE06's gap.", "states": [{"charge": 2, "method": "HSE06", "net_spin_μB": 0, "structure": "One O lies 1.07 Å inwards and 0.10 Å sideways from a site of Se, with 3 Zr at 2.08 and 2.12 (×2) Å. A site of Se is empty, and around it Zr–Zr is 4.34, 4.38 and 4.51 Å, against 3.79 Å in the perfect sheet. The two sites are 3.79 Å apart, in one plane of atoms. Of the host's atoms, these have drawn together: Zr–Zr from 3.79 to 3.39 Å. The sheet bends by 0.3 Å across the cell.", "Bader_charges_e": ["O -1.34"], "one_electron_levels_in_the_gap_eV": {"HSE06": [], "r²SCAN+rVV10 with spin–orbit coupling": []}, "charge_correction_eV": 1.62, "nearest_atoms": ["O 0.93 -1.69 0.21", "Zr -0.81 -0.93 -0.65", "Zr 2.68 -0.62 -0.30", "Zr 1.04 -3.75 -0.28", "Se 2.98 -2.79 -1.89", "Se 0.92 0.67 -1.90", "Se -1.01 -2.99 -2.04", "Zr 1.23 2.95 -0.55", "Zr -3.11 2.94 -0.55", "Se -2.55 -1.50 1.21", "Se 2.66 1.62 1.23", "Se 4.58 -1.58 1.35", "Se 0.93 4.81 1.29", "Se -0.83 -4.77 1.38", "Se -4.58 1.74 1.28", "Se -2.81 4.83 1.27", "Se 2.81 -4.79 1.38", "Se -2.73 0.61 -1.78", "Se -0.94 3.85 -1.79"]}, {"charge": 1, "method": "HSE06", "net_spin_μB": 1, "structure": "One O lies 1.07 Å inwards and 0.10 Å sideways from a site of Se, with 3 Zr at 2.07 and 2.12 (×2) Å. A site of Se is empty, and around it Zr–Zr is 4.35, 4.39 and 4.52 Å, against 3.79 Å in the perfect sheet. The two sites are 3.79 Å apart, in one plane of atoms. Of the host's atoms, these have drawn together: Zr–Zr from 3.79 to 3.39 Å. The sheet bends by 0.3 Å across the cell.", "Bader_charges_e": ["O -1.34"], "electrons_spread_over_the_cell": 1, "one_electron_levels_in_the_gap_eV": {"HSE06": [], "r²SCAN+rVV10 with spin–orbit coupling": []}, "charge_correction_eV": 0.44, "nearest_atoms": ["O 0.93 -1.69 0.23", "Zr -0.81 -0.94 -0.61", "Zr 2.69 -0.62 -0.30", "Zr 1.04 -3.76 -0.27", "Se 2.98 -2.79 -1.89", "Se 0.91 0.67 -1.88", "Se -1.01 -2.98 -2.02", "Zr -3.12 2.95 -0.51", "Zr 1.23 2.95 -0.52", "Se -2.55 -1.51 1.24", "Se 2.67 1.62 1.24", "Se 4.58 -1.58 1.36", "Se -0.84 -4.78 1.38", "Se 0.94 4.82 1.30", "Se -4.59 1.74 1.31", "Se -2.82 4.84 1.30", "Se 2.81 -4.80 1.39", "Se -2.73 0.61 -1.73", "Se -0.95 3.85 -1.76"]}, {"charge": 0, "method": "HSE06", "net_spin_μB": 2, "structure": "One O lies 1.07 Å inwards and 0.10 Å sideways from a site of Se, with 3 Zr at 2.07 and 2.12 (×2) Å. A site of Se is empty, and around it Zr–Zr is 4.35, 4.39 and 4.52 Å, against 3.79 Å in the perfect sheet. The two sites are 3.79 Å apart, in one plane of atoms. Of the host's atoms, these have drawn together: Zr–Zr from 3.79 to 3.39 Å. The sheet bends by 0.3 Å across the cell.", "largest_moments_μB": ["Zr 0.06", "Zr 0.06", "Zr 0.06", "Zr 0.06", "Zr 0.06", "Zr 0.06", "Zr 0.06"], "Bader_charges_e": ["O -1.34"], "electrons_spread_over_the_cell": 2, "one_electron_levels_in_the_gap_eV": {"HSE06": [], "r²SCAN+rVV10 with spin–orbit coupling": []}, "nearest_atoms": ["O 0.94 -1.69 0.23", "Zr -0.81 -0.94 -0.61", "Zr 2.69 -0.63 -0.30", "Zr 1.05 -3.76 -0.28", "Se 2.98 -2.79 -1.89", "Se 0.91 0.68 -1.88", "Se -1.01 -2.98 -2.02", "Zr -3.12 2.95 -0.49", "Zr 1.23 2.95 -0.52", "Se -2.55 -1.52 1.24", "Se 2.66 1.62 1.24", "Se 4.58 -1.58 1.35", "Se -0.83 -4.78 1.38", "Se 0.94 4.82 1.30", "Se -4.60 1.74 1.33", "Se -2.82 4.85 1.31", "Se 2.81 -4.80 1.39", "Se -2.74 0.62 -1.72", "Se -0.95 3.85 -1.75"], "next_states_found": [{"higher_by_eV": {"HSE06": 0.0}, "net_spin_μB": 0, "structure": "One O lies 1.06 Å inwards and 0.10 Å sideways from a site of Se, with 3 Zr at 2.07, 2.12 and 2.14 Å. A site of Se is empty, and around it Zr–Zr is 4.36, 4.40 and 4.53 Å, against 3.79 Å in the perfect sheet. The two sites are 3.80 Å apart, in one plane of atoms. Of the host's atoms, these have drawn together: Zr–Zr from 3.79 to 3.39 Å. The sheet bends by 0.3 Å across the cell."}]}], "run_times": ["r²SCAN+rVV10 single point in our DFT code (36 atoms): 15 s on 4 vCPUs (AMD EPYC).", "r²SCAN+rVV10 rough relaxations of the search, up to eight in turn, in our DFT code, 13 runs (35 atoms): 53 to 978 s each on 4 vCPUs (AMD EPYC 9755).", "relaxations with a learned potential, and not DFT (35 atoms): 7 s on one shared H100.", "r²SCAN+rVV10 single point in our DFT code, 5 runs (107 to 108 atoms): 99 to 258 s each on 16 vCPUs (AMD EPYC, AMD EPYC 9755).", "r²SCAN+rVV10 relaxation in our DFT code, 6 runs (107 atoms): 291 to 951 s each on 16 vCPUs (AMD EPYC 9755).", "HSE06 single point in our DFT code (108 atoms): 17 s on one H200.", "HSE06 relaxation in our DFT code, 4 runs (107 atoms): 16 to 27 s each on one H100.", "HSE06 search for a lower electronic state in our DFT code, 4 runs (107 atoms): 55 to 114 s each on one H100.", "r²SCAN+rVV10 search for a lower electronic state in our DFT code, 3 runs (107 atoms): 552 to 993 s each on 16 vCPUs (AMD EPYC 9755).", "screened hybrid single point in our DFT code (108 atoms): 40 s on one H200.", "screened hybrid single point with a search for a lower electronic state in our DFT code, 3 runs (107 atoms): 71 to 216 s each on one H100.", "rev-vdW-DF2 single point in our DFT code (108 atoms): 76 s on 16 vCPUs (AMD EPYC).", "rev-vdW-DF2 relaxation with a search for a lower electronic state in our DFT code, 3 runs (107 atoms): 192 to 709 s each on 16 vCPUs (AMD EPYC 9755).", "r²SCAN+rVV10 spin–orbit single point in our DFT code (108 atoms): 14 s on one H200.", "r²SCAN+rVV10 spin–orbit single point with a search for a lower electronic state in our DFT code, 3 runs (107 atoms): 35 to 57 s each on one H100.", "r²SCAN+rVV10 search for a lower electronic state in our DFT code, in which at least one calculation stopped for want of memory (107 atoms): 524 s on 16 vCPUs (AMD EPYC 9755).", "r²SCAN+rVV10 search for a lower electronic state in our DFT code (107 atoms): 47 s on one H100."]}